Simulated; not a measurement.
{"series": "Ions by the loss of F from InFIₙ, in the gas", "what_changes": "the number of I ligands, n", "about": "These values are gathered from the members' own records, and the series may have further members that aren't given here. A pair of members is compared in the methods that have both. The methods disagree on it if two put it in opposite orders, each by more than any stated margin, and it's otherwise too close to tell if one is within that margin. Signs are counted likewise. A percentage is null where the mean size is within the margin. Agreement between methods doesn't show that they're right.", "quantities": [{"quantity": "the threshold at 0 K of dissociative attachment, with the electron on what is lost, in eV", "methods_and_checks": ["A threshold is the least energy that an electron has to bring for the parts at rest, with no barrier or resonance calculated, and a negative one means that the step gives out energy. Single points in PySCF, in a triple-zeta basis with diffuse functions (quadruple zeta for CCSD(T)), on ωB97X-D3(BJ) structures, with a shared spin–orbit shift and, unless the value is vertical, zero-point energy. A member may never have been made. Each ion has the lowest form that any start reached. Other isomers weren't searched for, and may lie lower. Thresholds of attachment aren't checked against measurements."], "members": [{"member": "e⁻ + InF → In + F⁻", "ωB97M-V": 2.01, "PBE0-D3(BJ)": 2.0, "r²SCAN-D4": 2.1, "B2GP-PLYP-D3(BJ)": 2.0, "CCSD(T)": 2.03}, {"member": "e⁻ + InFI → InI + F⁻", "ωB97M-V": -0.44, "PBE0-D3(BJ)": -0.38, "r²SCAN-D4": -0.22, "B2GP-PLYP-D3(BJ)": -0.58, "CCSD(T)": -0.49}, {"member": "e⁻ + InFI2 → InI2 + F⁻", "ωB97M-V": 1.13, "PBE0-D3(BJ)": 1.05, "r²SCAN-D4": 1.11, "B2GP-PLYP-D3(BJ)": 1.01, "CCSD(T)": 1.16}], "agreement": {"margin": 0.05, "all methods": {"on_each_member's_sign": {"agree": 3, "disagree": 0}, "on_each_pair's_order": {"agree": 3, "disagree": 0}}, "PBE0-D3(BJ) against ωB97M-V": {"on_each_member's_sign": {"agree": 3, "disagree": 0}, "on_each_pair's_order": {"agree": 3, "disagree": 0}, "mean_difference": -0.01, "mean_absolute_difference_as_percent_of_the_mean_size": 4.2, "mean_absolute_difference_in_changes_between_members_as_percent_of_their_mean_size": 5.7}, "r²SCAN-D4 against ωB97M-V": {"on_each_member's_sign": {"agree": 3, "disagree": 0}, "on_each_pair's_order": {"agree": 3, "disagree": 0}, "mean_difference": 0.0967, "mean_absolute_difference_as_percent_of_the_mean_size": 9.2, "mean_absolute_difference_in_changes_between_members_as_percent_of_their_mean_size": 9.8}, "B2GP-PLYP-D3(BJ) against ωB97M-V": {"on_each_member's_sign": {"agree": 3, "disagree": 0}, "on_each_pair's_order": {"agree": 3, "disagree": 0}, "mean_difference": -0.09, "mean_absolute_difference_as_percent_of_the_mean_size": 7.5, "mean_absolute_difference_in_changes_between_members_as_percent_of_their_mean_size": 5.3}, "CCSD(T) against ωB97M-V": {"on_each_member's_sign": {"agree": 3, "disagree": 0}, "on_each_pair's_order": {"agree": 3, "disagree": 0}, "mean_difference": 0.0, "mean_absolute_difference_as_percent_of_the_mean_size": 2.8, "mean_absolute_difference_in_changes_between_members_as_percent_of_their_mean_size": 3.3}}}, {"quantity": "the threshold at 0 K of dissociative ionisation, in eV", "methods_and_checks": ["A threshold is the least energy that an electron has to bring for the parts at rest, with no barrier or resonance calculated, and a negative one means that the step gives out energy. Single points in PySCF, in a triple-zeta basis with diffuse functions (quadruple zeta for CCSD(T)), on ωB97X-D3(BJ) structures, with a shared spin–orbit shift and, unless the value is vertical, zero-point energy. A member may never have been made. Each ion has the lowest form that any start reached. Other isomers weren't searched for, and may lie lower. The check that follows covers only the members that are marked as within it. On 16 measured thresholds of dissociative ionisation (of halomethanes, three hydrides and three carbonyls), ωB97M-V is off by a mean of 0.25 eV (2.1%), which passes the limit of 3% that was set beforehand, as do its trends."], "members": [{"member": "e⁻ + InF → In⁺ + F + 2 e⁻", "ωB97M-V": 11.11, "PBE0-D3(BJ)": 11.04, "r²SCAN-D4": 11.3, "B2GP-PLYP-D3(BJ)": 11.09, "CCSD(T)": 11.13}, {"member": "e⁻ + InFI → InI⁺ + F + 2 e⁻", "ωB97M-V": 11.65, "PBE0-D3(BJ)": 11.55, "r²SCAN-D4": 11.79, "B2GP-PLYP-D3(BJ)": 11.53, "CCSD(T)": 11.63}, {"member": "e⁻ + InFI2 → InI2⁺ + F + 2 e⁻", "ωB97M-V": 11.86, "PBE0-D3(BJ)": 11.68, "r²SCAN-D4": 11.89, "B2GP-PLYP-D3(BJ)": 11.7, "CCSD(T)": 11.87}], "agreement": {"margin": 0.05, "all methods": {"on_each_member's_sign": {"agree": 3, "disagree": 0}, "on_each_pair's_order": {"agree": 3, "disagree": 0}}, "PBE0-D3(BJ) against ωB97M-V": {"on_each_member's_sign": {"agree": 3, "disagree": 0}, "on_each_pair's_order": {"agree": 3, "disagree": 0}, "mean_difference": -0.117, "mean_absolute_difference_as_percent_of_the_mean_size": 1.0, "mean_absolute_difference_in_changes_between_members_as_percent_of_their_mean_size": 14.7}, "r²SCAN-D4 against ωB97M-V": {"on_each_member's_sign": {"agree": 3, "disagree": 0}, "on_each_pair's_order": {"agree": 3, "disagree": 0}, "mean_difference": 0.12, "mean_absolute_difference_as_percent_of_the_mean_size": 1.0, "mean_absolute_difference_in_changes_between_members_as_percent_of_their_mean_size": 21.3}, "B2GP-PLYP-D3(BJ) against ωB97M-V": {"on_each_member's_sign": {"agree": 3, "disagree": 0}, "on_each_pair's_order": {"agree": 3, "disagree": 0}, "mean_difference": -0.1, "mean_absolute_difference_as_percent_of_the_mean_size": 0.9, "mean_absolute_difference_in_changes_between_members_as_percent_of_their_mean_size": 18.7}, "CCSD(T) against ωB97M-V": {"on_each_member's_sign": {"agree": 3, "disagree": 0}, "on_each_pair's_order": {"agree": 3, "disagree": 0}, "mean_difference": 0.00333, "mean_absolute_difference_as_percent_of_the_mean_size": 0.1, "mean_absolute_difference_in_changes_between_members_as_percent_of_their_mean_size": 5.3}}}, {"quantity": "the threshold at 0 K of dissociative attachment, with the electron on what remains, in eV", "methods_and_checks": ["A threshold is the least energy that an electron has to bring for the parts at rest, with no barrier or resonance calculated, and a negative one means that the step gives out energy. Single points in PySCF, in a triple-zeta basis with diffuse functions (quadruple zeta for CCSD(T)), on ωB97X-D3(BJ) structures, with a shared spin–orbit shift and, unless the value is vertical, zero-point energy. A member may never have been made. Each ion has the lowest form that any start reached. Other isomers weren't searched for, and may lie lower. Thresholds of attachment aren't checked against measurements."], "members": [{"member": "e⁻ + InF → In⁻ + F", "note": "One determinant may give only part of the spin–orbit lowering of the free In⁻, so thresholds that produce it may be too high.", "ωB97M-V": 5.11, "PBE0-D3(BJ)": 4.85, "r²SCAN-D4": 4.94, "B2GP-PLYP-D3(BJ)": 5.12, "CCSD(T)": 5.07}, {"member": "e⁻ + InFI → InI⁻ + F", "ωB97M-V": 2.22, "PBE0-D3(BJ)": 2.12, "r²SCAN-D4": 2.3, "B2GP-PLYP-D3(BJ)": 2.16, "CCSD(T)": 2.18}, {"member": "e⁻ + InFI2 → InI2⁻ + F", "ωB97M-V": 1.18, "PBE0-D3(BJ)": 1.08, "r²SCAN-D4": 1.23, "B2GP-PLYP-D3(BJ)": 1.1, "CCSD(T)": 1.19}], "agreement": {"margin": 0.05, "all methods": {"on_each_member's_sign": {"agree": 3, "disagree": 0}, "on_each_pair's_order": {"agree": 3, "disagree": 0}}, "PBE0-D3(BJ) against ωB97M-V": {"on_each_member's_sign": {"agree": 3, "disagree": 0}, "on_each_pair's_order": {"agree": 3, "disagree": 0}, "mean_difference": -0.153, "mean_absolute_difference_as_percent_of_the_mean_size": 5.4, "mean_absolute_difference_in_changes_between_members_as_percent_of_their_mean_size": 4.1}, "r²SCAN-D4 against ωB97M-V": {"on_each_member's_sign": {"agree": 3, "disagree": 0}, "on_each_pair's_order": {"agree": 3, "disagree": 0}, "mean_difference": -0.0133, "mean_absolute_difference_as_percent_of_the_mean_size": 3.5, "mean_absolute_difference_in_changes_between_members_as_percent_of_their_mean_size": 6.4}, "B2GP-PLYP-D3(BJ) against ωB97M-V": {"on_each_member's_sign": {"agree": 3, "disagree": 0}, "on_each_pair's_order": {"agree": 3, "disagree": 0}, "mean_difference": -0.0433, "mean_absolute_difference_as_percent_of_the_mean_size": 1.8, "mean_absolute_difference_in_changes_between_members_as_percent_of_their_mean_size": 2.3}, "CCSD(T) against ωB97M-V": {"on_each_member's_sign": {"agree": 3, "disagree": 0}, "on_each_pair's_order": {"agree": 3, "disagree": 0}, "mean_difference": -0.0233, "mean_absolute_difference_as_percent_of_the_mean_size": 1.1, "mean_absolute_difference_in_changes_between_members_as_percent_of_their_mean_size": 1.3}}}]}